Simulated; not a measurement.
{"material": "amorphous Sb₁₆Te₇₆Se₈", "nominal_atomic_percent": {"Sb": 16.0, "Se": 8.0, "Te": 76.0}, "how_its_cells_were_made": "A learned potential (a NEP) cooled 6 melts of about 100 atoms (starting temperature 1200 K) at 0.7 to 2.1 K/ps, under 0.3 GPa, and another, PET-MAD, annealed them. VASP, in r²SCAN+rVV10 without spin, then relaxed each glass's atoms and volume at 0 K. The melts were cooled under a load, which was chosen to bring six trial glasses near their measured densities. So fast a quench leaves more disorder than a real glass has, and the composition may really crystallise or unmix.", "cell": "Number 3 of 6. One cell's values scatter about the glass's.", "atoms_in_the_cell": {"Sb": 16, "Se": 8, "Te": 76}, "structure": {"method": "A learned potential's quench, last relaxed in r²SCAN+rVV10 by our DFT code.", "cubic_cell_side_angstrom": 15.154, "positions_angstrom": {"Sb": [[4.98, 0.87, 6.61], [0.15, 6.79, 3.36], [1.33, 13.42, 15.12], [4.47, 11.96, 8.01], [4.02, 2.12, 10.46], [9.5, 2.39, 4.23], [14.3, 4.24, 6.56], [1.0, 10.81, 12.37], [11.52, 2.45, 9.22], [3.27, 5.15, 0.74], [11.34, 14.7, 1.94], [13.32, 3.96, 12.24], [9.36, 2.58, 0.33], [13.3, 13.51, 9.14], [11.37, 14.23, 6.23], [1.95, 2.74, 3.76]], "Se": [[13.12, 0.73, 7.8], [12.91, 1.46, 11.32], [10.08, 4.22, 2.2], [12.33, 5.97, 6.44], [11.69, 1.37, 0.03], [13.46, 12.51, 6.78], [13.12, 4.75, 9.76], [0.34, 13.72, 12.04]], "Te": [[12.3, 5.18, 0.62], [12.34, 7.22, 2.73], [3.07, 5.75, 3.48], [2.64, 0.38, 12.86], [3.41, 11.4, 13.92], [9.72, 4.58, 12.85], [8.81, 6.63, 4.89], [0.9, 7.06, 0.62], [1.22, 13.55, 9.51], [10.21, 8.56, 9.55], [0.54, 0.14, 3.93], [1.31, 2.67, 9.81], [1.2, 7.14, 9.47], [14.61, 11.13, 15.0], [1.26, 6.03, 6.72], [8.42, 10.27, 13.25], [5.41, 8.09, 3.06], [10.99, 7.14, 12.61], [7.57, 10.11, 6.67], [9.38, 0.35, 9.84], [1.47, 9.92, 3.38], [7.27, 7.08, 7.22], [8.11, 8.99, 3.47], [5.33, 14.42, 9.23], [6.62, 4.12, 4.25], [8.06, 14.24, 13.51], [2.12, 0.91, 6.82], [6.28, 4.06, 1.26], [10.49, 4.18, 6.52], [10.19, 13.06, 8.75], [13.75, 6.89, 14.01], [6.54, 10.14, 9.35], [6.98, 6.11, 14.52], [11.57, 9.68, 1.2], [7.04, 11.9, 1.99], [4.3, 13.4, 12.06], [14.4, 4.04, 3.65], [1.59, 10.04, 6.19], [13.14, 11.55, 3.53], [14.51, 15.1, 1.41], [9.77, 8.04, 15.04], [8.5, 0.51, 2.09], [4.6, 6.32, 10.16], [5.04, 1.8, 3.77], [4.13, 9.01, 6.61], [1.53, 7.98, 12.36], [5.53, 13.91, 0.78], [10.46, 12.2, 4.17], [4.07, 10.77, 2.73], [10.53, 12.25, 15.07], [12.15, 1.23, 4.16], [10.59, 0.35, 12.45], [8.89, 4.11, 10.27], [11.25, 10.39, 11.42], [6.85, 1.49, 12.66], [4.45, 3.77, 7.99], [1.87, 2.67, 0.92], [7.41, 12.18, 11.27], [13.8, 10.49, 10.16], [7.38, 7.97, 11.97], [2.03, 10.83, 9.55], [4.43, 8.47, 12.06], [4.91, 13.33, 5.35], [5.05, 8.07, 0.21], [4.7, 1.76, 14.42], [0.98, 3.76, 12.37], [1.92, 13.11, 6.48], [13.18, 9.22, 4.95], [13.62, 7.62, 9.63], [12.85, 12.86, 13.57], [7.61, 13.55, 4.42], [7.17, 4.12, 7.43], [4.63, 4.37, 12.2], [8.52, 0.6, 6.42], [3.14, 13.72, 2.24], [10.41, 10.03, 7.2]]}}, "density": {"method": "The volume that VASP's r²SCAN+rVV10 gave after the learned potential's quench.", "known_error": "It was about 4% under the measured density in 32 chalcogenide glasses and films.", "g_per_cm3": 5.86}, "thermal_conductivity": {"method": "Calculated by the harmonic theory of Allen and Feldman, in r²SCAN+rVV10 without spin, by our plane-wave PAW DFT code. That relaxed the cell's atoms again at its volume, to 0.003 eV/Å, and found its force constants by perturbation theory, at 300 eV and Γ. They were interpolated to 4×4×4 wavevectors. The long-ranged forces of the Born charges are left out in this cell, where the filled and empty levels at that k-point, which may be a defect's, lie within 0.5 eV, and the levels there are smeared by 0.05 eV. A mode's diffusivity sums its couplings to the others by the heat flux, and we gave that sum's delta function a Gaussian's standard deviation of 0.26 meV, which is four spacings of the lower half of the modes. The modes have Bose–Einstein statistics, and the structure is frozen at every temperature. Anharmonicity, the long free paths of sound waves, any electrons' heat and a film's interfaces are left out.", "known_error": "It usually reads low, and it failed its check on changes. For about 35 chalcogenide glasses and films at room temperature, it gave a median of about 0.75 of the measured value, and 0.6 to 1.15 for eight in ten. Most bulk selenides read about 0.7, as did Ge₂Sb₂Te₅, the best-measured film, while one laboratory's films and two Te-rich glasses mostly read high. It followed the changes among bulk Ge–Ga–Se glasses, but among like tellurides it did worse than assuming none. Other temperatures are unchecked, and many such glasses soften or crystallise below 600 K.", "cautions": ["Some of these results are doubtful; see the notes after them."], "at_300_k_w_per_m_k": 0.178, "along_x_y_and_z_at_300_k_w_per_m_k": [0.17, 0.181, 0.183], "by_temperature_w_per_m_k": {"100 K": 0.166, "150 K": 0.173, "200 K": 0.176, "250 K": 0.177, "300 K": 0.178, "400 K": 0.179, "500 K": 0.179, "600 K": 0.179}, "notes_on_the_results": {"cautions": ["In this cell, some interpolated modes away from Γ are imaginary, and are left out."]}}, "notes_on_the_results": {"remarks": ["3 of the 6 melts showed Bragg peaks at first, and ended amorphous only when cooled again, faster."]}, "run_times": ["r²SCAN+rVV10 relaxation, perturbation theory and Allen–Feldman sums in our DFT code (100 atoms): 4,099 s on 16 vCPUs (AMD EPYC)."]}